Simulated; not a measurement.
{"formula": "Sr5InGa2", "space_group": "I4/mcm", "property": "magnetic moments under pressure", "method": {"name": "r²SCAN, from cells of slightly less and more volume with the shape and atoms relaxed, at 0 K", "program": "dft", "known_error": "In our tests of r²SCAN on three strongly magnetic metals, the net moment's fall with pressure was within 12% of the measured one in two of them, but three times too small in YFe₂, and in 29 crystals whose d ln m/d ln V was 1 or more, another meta-GGA found no magnetic order in half, and typically differed by a factor of two in the rest."}, "caution": "The crystal's structure or ground state is in some doubt; see the notes after the results.", "structure": {"cell": {"a": 8.474, "c": 16.387}, "sites": [["Sr", "4c", 0, 0, 0], ["Sr", "16l", 0.179, 0.679, 0.1412], ["In", "4a", 0, 0, 0.25], ["Ga", "8h", 0.3976, 0.8976, 0]], "relaxed_in": "r²SCAN", "starting_structure": "a calculated one from the Alexandria database"}, "values": {"log_moment_slope_with_log_volume": -0.13, "hydrostatic_bulk_modulus_GPa": 25.6}, "ground_state": {"method": "r²SCAN", "program": "dft", "energy_above_hull_meV_per_atom": 0, "magnetic_order": "ferromagnetic"}, "notes_on_the_results": {"notes": ["With 2% less and more volume (steps of 0.02 in ln V), and the shape and atoms relaxed, in the same magnetic order, the pressure changes by +0.53 and −0.49 GPa, which is a bulk modulus of 25.6 GPa. Each 1% of volume changes a by 0.32% and c by 0.36%.", "The integral of the spin density's size, which is 0.15 μB per atom, changes by +0.36% when squeezed and by −0.14% when stretched, so d ln m/d ln V is −0.13. The net moment changes by +0.013 and −0.012 μB per formula unit.", "The remaining notes are on the crystal's structure and ground state.", "DFT often gives a metal weak moments that the real one lacks, so this one's may not be real."]}, "run_times": {"this_property": ["r²SCAN relaxation in a fixed cell, 5 runs (16 atoms, 147 k-points, spin-polarised): from 29 s (1 step) to 80 s (3 steps) on 16 vCPUs, summing to 3.8 min."]}}